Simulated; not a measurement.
{"material": "Hf0.5Zr0.5O2 with Sr on 3.12% of the cation sites and compensating vacancies on 1.56% of the O sites, as a (001) film at +3% biaxial strain", "series": ["Hf0.5Zr0.5O2 with 1 Sr on cation sites and 1 anion vacancy, in a cell of 32 formula units, as a (001) film: the strain changes", "Fluorite oxides with 1 Sr on cation sites and 1 anion vacancy, in a cell of 32 formula units, as a (001) film at +3% strain: the host changes", "Hf0.5Zr0.5O2 with 1 X on cation sites and 1 anion vacancy, in a cell of 32 formula units, as a (001) film at +3% strain: the element X changes"], "method": "Plane-wave PAW DFT in our DFT code, with static nuclei, in a neutral periodic cell of 32 formula units, Zr16Hf15SrO63. Structures were searched with the learned potential PET-MAD, which also proposed the steps, and relaxed on r²SCAN+rVV10's forces at the k-point (¼, ¼, ¼). Values in r²SCAN, PBEsol and LDA are each relaxed again in that functional, on its own lattice, and HSE06's are single points on the r²SCAN+rVV10 structures. Energies, gaps and charges are taken on four k-points that include Γ, after a search for lower electronic states, which also tries spin in the main method, and in the others if the gap is narrow. A gap is between the last filled and the first empty level there, a defect's included. The smooth cutoff is centred at 570 eV, or 510 eV in HSE06. The film is a bulk cell with no surfaces, whose plane is held at this strain from the same composition's stress-free polar phase (positive is tensile). It can stretch and shear out of that plane. The polar phase's long axis is a, its polar and spacer layers alternate along b, and its polar axis is c. Space groups are those of the pure oxides. Each phase was tested for a plateau by relaxing its atoms further, towards 0.001 eV/Å, and then its cell if they moved, and any fall of over 0.5 meV per formula unit was kept. The cations are in one fixed quasi-random arrangement. Coordinations are Hoppe's effective ones, with their weighted bond lengths. PET-MAD tried each compensating vacancy or guest anion on each site in turn, separately in each stress-free phase. The search for the tetragonal phase leans against forms in which Hf and Zr lose their eighth bond, and of two searches for a sevenfold phase, one that keeps it whole is preferred to one that half collapses. Each rival phase is clamped to the same plane, in the lowest of the orientations that fit it best. The polar phase has the film's named orientation, and is listed again in its own lowest one, which is the fair match for its rivals. Lattices are in the first one's axes. The orientations that are tried follow the pure phase's shape and symmetry, so with dopants or vacancies an untried one can lie lower. The other methods keep the main one's orientations, which needn't be their lowest, as the functionals differ in how far they favour a denser one. A phase that wasn't found may last in an orientation that fits less well. Two cells' levels are lined up by the mean electrostatic potential at their O atoms. There is no vibrational, surface or interface energy.", "known_errors": ["The checks against measurements give mean differences, for r²SCAN+rVV10 unless another method is named. Our marks were set beforehand. A value's is in brackets, and changes between compositions or stresses have to be within 50% of their size, with 80% going the right way.", "The polar phase's lattice constants, against measured ones of HfO2 with Ce, Y or Zr and of ZrO2: 0.6% off on 16 values (mark 1%). This met our marks.", "The HSE06 gap, against a film of Hf0.5Zr0.5O2: 6% too high on 1 value (mark 10%). This met our marks.", "The tetragonal phase's energy over the monoclinic's at 0 K, against the heats of that change in hot HfO2 and ZrO2: 28% too high on 2 values (mark 30%); the change is 98% off. This missed our marks.", "Whether the dopants with which one lab found a high remanent polarisation (Y, La, Sr, Ba, Nd, Sm and Er) favour polar over monoclinic HfO2, at 6.25%, more than those with a low one (Al, Ga, In, Mg, Co and Ni): 42 of 42 pairs go the right way. This met our marks. The order within either group wasn't tested.", "Which way HfO2's phases move with more Y, Sr, Ba, Mg or Ce, against experiment: 5 of 6 go the right way. This met our marks. The wrong one is Mg's.", "Other dopants weren't checked, nor the effects of vacancies or strain.", "VASP's r²SCAN+rVV10 differs by 6% on 23 energies (of 36 meV per formula unit on average).", "In undoped crystals, on 33 energies (of 47 meV per formula unit on average), the differences from the RPA are 6% for r²SCAN+rVV10, 33% for r²SCAN, 13% for PBEsol, 35% for LDA and 50% for HSE06.", "A doped cell's stress-free phases are searched twice, the second time harder. So a lower form may remain.", "Another quasi-random arrangement of the dopants changed 84 energies between phases by 24% on average, and 28 meV per formula unit at most."], "doubts": ["Some of these results are doubtful; see the notes after them."], "energy_over_the_polar_phase_meV_per_formula_unit": {"monoclinic (P2₁/c)": {"r²SCAN+rVV10": -88.2, "PBEsol": -103.5, "LDA": -96.2, "HSE06": -111.1, "methods_agree_on_the_sign": "yes among these, but the polar phase isn't kept in r²SCAN"}, "antipolar orthorhombic (Pbca)": {"r²SCAN+rVV10": -36.5, "PBEsol": -32.5, "LDA": -38.3, "HSE06": -22.3, "methods_agree_on_the_sign": "yes among these, but the polar phase isn't kept in r²SCAN"}, "best-oriented polar": {"r²SCAN+rVV10": -26.1, "PBEsol": -23.9, "LDA": -24.5, "HSE06": -24.6, "methods_agree_on_the_sign": "yes among these, but the polar phase isn't kept in r²SCAN"}}, "lowest_of_these": {"r²SCAN+rVV10": "monoclinic", "PBEsol": "monoclinic", "LDA": "monoclinic", "HSE06": "monoclinic"}, "changes": {"from": "Hf0.5Zr0.5O2 with Sr on 3.12% of the cation sites and compensating vacancies on 1.56% of the O sites, as a (001) film at 0% biaxial strain", "the monoclinic (P2₁/c) phase's energy over that of the polar phase in the film's named orientation, in meV per formula unit": {"r²SCAN+rVV10": -67.8, "PBEsol": -67.2, "LDA": -71.3, "HSE06": -68.9, "methods_agree_on_the_sign": "yes among these, but the polar phase isn't kept in r²SCAN"}, "the antipolar orthorhombic (Pbca) phase's energy over that of the polar phase in the film's named orientation, in meV per formula unit": {"r²SCAN+rVV10": -21.5, "PBEsol": -20.4, "LDA": -24.9, "HSE06": -11.3, "methods_agree_on_the_sign": "yes among these, but the polar phase isn't kept in r²SCAN"}, "the best-oriented polar phase's energy over that of the polar phase in the film's named orientation, in meV per formula unit": {"r²SCAN+rVV10": -26.1, "PBEsol": -23.9, "LDA": -24.5, "HSE06": -24.6, "methods_agree_on_the_sign": "yes among these, but the polar phase isn't kept in r²SCAN"}, "the polar phase's gap, in eV": {"r²SCAN+rVV10": -0.2, "PBEsol": -0.14, "LDA": -0.23, "HSE06": -0.19, "methods_agree_on_the_sign": "yes among these, but the polar phase isn't kept in r²SCAN"}, "the polar phase's last filled and first empty levels, in eV": {"HSE06": [0.05, -0.15]}}, "phases": {"polar orthorhombic (Pca2₁)": {"search": "PET-MAD relaxed 17 starts, of which 17 kept this phase, and r²SCAN+rVV10 refined 1.", "r²SCAN+rVV10": {"a_b_c_A": [5.42, 5.197, 5.006], "angles_deg": [90.0, 89.8, 90.0], "volume_per_cation_site_A3": 35.25, "by_element": {"Sr": {"coordination": 6.4, "bond_A": 2.475, "bader_charge_e": 1.6}, "Hf": {"coordination": 6.3, "bond_A": 2.136, "bader_charge_e": 2.73}, "Zr": {"coordination": 6.3, "bond_A": 2.154, "bader_charge_e": 2.69}, "O": {"coordination": 3.2, "bond_A": 2.148, "bader_charge_e": -1.36}}, "mean_anion_shifts_from_fluorite_A": {"tetragonal_along_a": 0.392, "polar_along_c": 0.234, "antipolar_along_c": 0.255}, "mean_stress_in_the_plane_GPa": 10.7, "rms_shift_from_the_pure_phase_A": 0.14}, "PBEsol": {"a_b_c_A": [5.41, 5.191, 4.997], "angles_deg": [89.9, 89.8, 90.0]}, "LDA": {"a_b_c_A": [5.364, 5.153, 4.944]}, "gap_eV": {"r²SCAN+rVV10": 3.85, "PBEsol": 3.45, "LDA": 3.33, "HSE06": 4.97}, "lowest_sites_found": [{"what": "anion vacancy", "bonded_sites": ["Hf", "Sr", "Zr"], "nearest_dopant_A": 2.1}]}, "monoclinic (P2₁/c)": {"search": "PET-MAD relaxed 18 starts, of which 18 kept this phase, and r²SCAN+rVV10 refined 2.", "r²SCAN+rVV10": {"a_b_c_A": [5.42, 5.197, 5.109], "angles_deg": [90.2, 99.5, 90.0], "volume_per_cation_site_A3": 35.49, "by_element": {"Sr": {"coordination": 5.7, "bond_A": 2.399, "bader_charge_e": 1.59}, "Hf": {"coordination": 6.5, "bond_A": 2.127, "bader_charge_e": 2.72}, "Zr": {"coordination": 6.5, "bond_A": 2.143, "bader_charge_e": 2.68}, "O": {"coordination": 3.4, "bond_A": 2.14, "bader_charge_e": -1.35}}, "mean_stress_in_the_plane_GPa": 3.5}, "r²SCAN": {"a_b_c_A": [5.436, 5.209, 5.124], "angles_deg": [90.2, 99.5, 90.0]}, "PBEsol": {"a_b_c_A": [5.41, 5.191, 5.106], "angles_deg": [90.2, 99.8, 90.0]}, "LDA": {"a_b_c_A": [5.364, 5.153, 5.065], "angles_deg": [90.2, 99.8, 90.0]}, "gap_eV": {"r²SCAN+rVV10": 4.27, "r²SCAN": 4.31, "PBEsol": 3.77, "LDA": 3.73, "HSE06": 5.36}, "last_filled_and_first_empty_levels'_shifts_from_the_polar_phase_eV": {"HSE06": [-0.05, 0.35]}, "lowest_sites_found": [{"what": "anion vacancy", "bonded_sites": ["Hf", "Sr", "Zr"], "nearest_dopant_A": 2.1}]}, "antipolar orthorhombic (Pbca)": {"search": "PET-MAD relaxed 17 starts, of which 17 kept this phase, and r²SCAN+rVV10 refined 1.", "r²SCAN+rVV10": {"a_b_c_A": [5.42, 5.197, 4.907], "angles_deg": [89.9, 89.8, 90.0], "volume_per_cation_site_A3": 34.55, "by_element": {"Sr": {"coordination": 6.3, "bond_A": 2.496, "bader_charge_e": 1.61}, "Hf": {"coordination": 6.6, "bond_A": 2.145, "bader_charge_e": 2.73}, "Zr": {"coordination": 6.6, "bond_A": 2.164, "bader_charge_e": 2.68}, "O": {"coordination": 3.3, "bond_A": 2.154, "bader_charge_e": -1.36}}, "mean_stress_in_the_plane_GPa": 9.7}, "r²SCAN": {"a_b_c_A": [5.436, 5.209, 4.923], "angles_deg": [89.9, 89.8, 90.0]}, "PBEsol": {"a_b_c_A": [5.41, 5.191, 4.901], "angles_deg": [89.9, 89.8, 90.0]}, "LDA": {"a_b_c_A": [5.364, 5.153, 4.857], "angles_deg": [89.9, 89.8, 90.0]}, "gap_eV": {"r²SCAN+rVV10": 4.35, "r²SCAN": 4.35, "PBEsol": 3.81, "LDA": 3.8, "HSE06": 5.47}, "last_filled_and_first_empty_levels'_shifts_from_the_polar_phase_eV": {"HSE06": [-0.16, 0.34]}, "lowest_sites_found": [{"what": "anion vacancy", "bonded_sites": ["Hf", "Hf", "Sr"], "nearest_dopant_A": 2.0}]}, "tetragonal (P4₂/nmc)": {"search": "PET-MAD relaxed 1 start, of which 0 kept this phase, and r²SCAN+rVV10 refined 1.", "not_found": "In r²SCAN+rVV10 it relaxed to a structure nearer to the monoclinic phase. It ended 0.10 Å rms from the pure monoclinic phase, with 0 atoms over 0.7 Å from its sites, and 12% of the way to the tetragonal phase. That end lies at -78.3 meV per formula unit from the polar phase."}, "best-oriented polar": {"search": "PET-MAD relaxed 18 starts, of which 18 kept this phase, and r²SCAN+rVV10 refined 1.", "r²SCAN+rVV10": {"a_b_c_A": [5.42, 5.197, 4.962], "volume_per_cation_site_A3": 34.94, "by_element": {"Sr": {"coordination": 6.3, "bond_A": 2.464, "bader_charge_e": 1.6}, "Hf": {"coordination": 6.4, "bond_A": 2.134, "bader_charge_e": 2.73}, "Zr": {"coordination": 6.4, "bond_A": 2.15, "bader_charge_e": 2.69}, "O": {"coordination": 3.2, "bond_A": 2.145, "bader_charge_e": -1.36}}, "mean_stress_in_the_plane_GPa": 8.1}, "r²SCAN": {"a_b_c_A": [5.436, 5.209, 4.986], "angles_deg": [89.9, 90.0, 90.0]}, "PBEsol": {"a_b_c_A": [5.41, 5.191, 4.953], "angles_deg": [89.9, 89.9, 90.0]}, "LDA": {"a_b_c_A": [5.364, 5.153, 4.904], "angles_deg": [89.9, 89.9, 90.0]}, "gap_eV": {"r²SCAN+rVV10": 4.08, "r²SCAN": 4.17, "PBEsol": 3.64, "LDA": 3.59, "HSE06": 5.2}, "last_filled_and_first_empty_levels'_shifts_from_the_polar_phase_eV": {"HSE06": [-0.12, 0.11]}}, "non-polar orthorhombic (Pbcn)": {"not_found": "It wasn't found without stress, so it wasn't tried as a film."}}, "r²SCAN+rVV10_structure_of_the_polar_phase": {"cell_A": [[10.839, 0.0, 0.0], [0.0, 10.395, 0.0], [0.033, 0.008, 10.013]], "fractional_positions": {"Sr": "0.0013 0.9937 0.9953", "Hf": "0.0167 0.0081 0.5024; 0.9852 0.2457 0.7536; 0.0202 0.4987 0.4972; 0.9845 0.7413 0.2552; 0.2668 0.2414 0.5005; 0.2719 0.7479 0.5020; 0.4809 0.2440 0.2489; 0.4852 0.2443 0.7501; 0.5120 0.5038 0.0017; 0.5159 0.5051 0.5032; 0.4848 0.7430 0.2511; 0.7361 0.0122 0.7458; 0.7631 0.2481 0.0022; 0.7689 0.2443 0.5008; 0.7481 0.7390 0.0103", "Zr": "0.9861 0.2407 0.2471; 0.0176 0.5098 0.0050; 0.9916 0.7313 0.7278; 0.2311 0.0060 0.2502; 0.2370 0.0092 0.7503; 0.2603 0.2409 0.9974; 0.2374 0.5077 0.2496; 0.2375 0.5059 0.7515; 0.2696 0.7459 0.0021; 0.5142 0.0104 0.0001; 0.5172 0.0106 0.4974; 0.4887 0.7446 0.7492; 0.7370 0.0141 0.2435; 0.7330 0.5047 0.2554; 0.7368 0.5088 0.7522; 0.7631 0.7487 0.5008", "O": "0.1417 0.1446 0.1296; 0.1072 0.1384 0.3755; 0.1432 0.1367 0.6193; 0.1201 0.1591 0.8668; 0.0689 0.4076 0.1754; 0.1823 0.4028 0.4255; 0.0708 0.4064 0.6734; 0.1846 0.4139 0.9279; 0.1441 0.6395 0.1229; 0.1051 0.6339 0.3725; 0.1434 0.6412 0.6207; 0.1019 0.6445 0.8718; 0.0812 0.8940 0.1960; 0.1852 0.9091 0.4382; 0.0649 0.9088 0.6859; 0.1945 0.9002 0.9183; 0.3903 0.1105 0.1227; 0.3594 0.1139 0.3734; 0.3944 0.1144 0.6225; 0.3623 0.1113 0.8727; 0.3198 0.3455 0.1747; 0.4315 0.3467 0.4247; 0.3199 0.3448 0.6743; 0.4317 0.3456 0.9221; 0.3938 0.6098 0.1252; 0.3568 0.6152 0.3736; 0.3939 0.6118 0.6230; 0.3587 0.6131 0.8735; 0.3277 0.8460 0.1752; 0.4344 0.8468 0.4239; 0.3245 0.8458 0.6737; 0.4424 0.8447 0.9243; 0.6351 0.1441 0.1203; 0.6098 0.1412 0.3695; 0.6429 0.1437 0.6205; 0.6064 0.1380 0.8700; 0.5671 0.4043 0.1741; 0.6804 0.4051 0.4279; 0.5701 0.4086 0.6782; 0.6818 0.4124 0.9273; 0.6356 0.6386 0.1318; 0.6033 0.6394 0.3798; 0.6442 0.6412 0.6291; 0.6058 0.6399 0.8808; 0.5784 0.9003 0.1681; 0.6843 0.9073 0.4191; 0.5748 0.9078 0.6719; 0.7022 0.9079 0.9208; 0.8750 0.1257 0.1289; 0.8608 0.1088 0.3773; 0.8943 0.1144 0.6237; 0.8491 0.1296 0.8651; 0.8197 0.3540 0.1714; 0.9296 0.3462 0.4211; 0.8190 0.3488 0.6710; 0.9282 0.3581 0.9189; 0.8884 0.6170 0.1184; 0.8520 0.6182 0.3702; 0.8932 0.6037 0.6170; 0.8556 0.6498 0.8674; 0.8323 0.8545 0.1563; 0.9344 0.8426 0.4293; 0.8259 0.8494 0.6750"}}, "notes_on_the_results": {"doubts": ["In r²SCAN, the polar phase relaxed to a structure nearer to the monoclinic phase. It ended 0.11 Å rms from the pure monoclinic phase, with 0 atoms over 0.7 Å from its sites, and 13% of the way to the tetragonal phase."]}, "run_times": ["one phase's search with PET-MAD, and its r²SCAN+rVV10 relaxations in our DFT code, 5 runs (95 atoms): 459 to 1,059 s each on 4 vCPUs (AMD EPYC).", "one phase's search with PET-MAD, and its r²SCAN+rVV10 relaxations in our DFT code, 5 runs (95 atoms): 551 to 1,806 s each on 8 vCPUs (AMD EPYC).", "tighter r²SCAN+rVV10 relaxations of the phases in our DFT code, 5 runs (95 atoms): 61 to 87 s each on 8 vCPUs (AMD EPYC 9755, Intel Xeon).", "one phase's r²SCAN+rVV10 relaxations in our DFT code as a clamped film, with starts and steps from PET-MAD, 5 runs (95 atoms): 143 to 364 s each on 8 vCPUs (AMD EPYC 9755, Intel Xeon).", "r²SCAN+rVV10 single points in our DFT code, with a search for lower electronic states and Bader charges (95 atoms): 1,869 s on 8 vCPUs (AMD EPYC 9755).", "the phases, bands and saddle relaxed again in r²SCAN, in our DFT code, with steps from PET-MAD (95 atoms): 450 s on 8 vCPUs (AMD EPYC 9755).", "tighter r²SCAN relaxations of the phases in our DFT code (95 atoms): 183 s on 8 vCPUs (AMD EPYC 9755).", "r²SCAN single points in our DFT code, with a search for lower electronic states (95 atoms): 422 s on 8 vCPUs (AMD EPYC 9755).", "the phases, bands and saddle relaxed again in PBEsol, in our DFT code, with steps from PET-MAD (95 atoms): 697 s on 8 vCPUs (AMD EPYC 9755).", "tighter PBEsol relaxations of the phases in our DFT code (95 atoms): 169 s on 8 vCPUs (AMD EPYC 9755).", "PBEsol single points in our DFT code, with a search for lower electronic states (95 atoms): 145 s on 8 vCPUs (AMD EPYC 9755).", "the phases, bands and saddle relaxed again in LDA, in our DFT code, with steps from PET-MAD (95 atoms): 1,370 s on 8 vCPUs (AMD EPYC 9755).", "tighter LDA relaxations of the phases in our DFT code (95 atoms): 156 s on 8 vCPUs (AMD EPYC 9755).", "LDA single points in our DFT code, with a search for lower electronic states (95 atoms): 160 s on 8 vCPUs (AMD EPYC 9755).", "HSE06 single points in our DFT code, with a search for lower electronic states, 3 runs (95 atoms): 18 to 59 s each on one H100."]}